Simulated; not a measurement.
{"formula": "Ho2Cr2C3", "space_group": "C2/m", "property": "electric field gradients and quadrupole couplings", "method": {"name": "r²SCAN", "program": "our DFT code", "known_error": "In our tests on 74 crystals, none a known magnet or with a U, 83 quadrupole couplings lay typically 10% from the measured ones, but small ones can be far off, and in four salts with nearly degenerate d orbitals Fe's Mössbauer splittings were mostly 1.6 to 3 times too large."}, "notes": ["The gradients are for atoms at rest. Vzz is the tensor's principal value of largest size. A coupling is the size of eQVzz/h, for the isotope's tabulated quadrupole moment Q (Stone, IAEA, INDC(NDS)-0833, 2021). A site's number counts its element's sites in the structure's order.", "The gradients are those of the magnetic state, whose order, uneven filling of the orbitals or slight distortion can give a site a gradient or an asymmetry that the structure's symmetry forbids. Where it makes a site's atoms differ, the largest is given. An NQR line leaves out the hyperfine field of that order, which would split it.", "In our tests on five metals of lanthanides with 4f in the core, each relaxed in both codes, our DFT code's and VASP's gradients at atoms other than the lanthanide and Pt differed by up to a quarter, and small ones and their asymmetries by more.", "Any hyperfine field from the 4f moments of Ho is left out.", "The remaining notes are on the crystal's structure and ground state.", "Ho is calculated as trivalent, with its 4f electrons held in the core, so their moment and levels are left out. Its PAW file is pslibrary's, regenerated with an added f projector that was set by agreement with VASP.", "r²SCAN can give a metal moments that are too large, or that the real one lacks, and can choose the wrong order."], "caution": "Some of these results are doubtful; see the notes after them.", "structure": {"cell": {"a": 10.382, "b": 3.369, "c": 5.51, "beta": 105.88}, "sites": [["Ho", "4i", 0.3937, 0, 0.6832], ["Cr", "4i", 0.1559, 0, 0.8886], ["C", "2a", 0, 0, 0], ["C", "4i", 0.2857, 0, 0.2305]], "relaxed_in": "r²SCAN", "starting_structure": "a calculated one from the Materials Project"}, "values": {"sites": {"Ho": {"Vzz_1e21_V_per_m2": null}, "Cr": {"Vzz_1e21_V_per_m2": 1.33, "asymmetry": 0.12, "Vzz_axis": "at 49° to its shortest bond (to C)", "isotope": "53Cr", "quadrupole_coupling_size_MHz": 4.82, "highest_NQR_line_MHz": 2.42}, "C1": {"Vzz_1e21_V_per_m2": -1.58, "asymmetry": 0.95}, "C2": {"Vzz_1e21_V_per_m2": 1.24, "asymmetry": 0.69}}}, "ground_state": {"method": "r²SCAN", "program": "our DFT code", "energy_above_hull_meV_per_atom": 0, "magnetic_order_without_4f_moments": "antiferromagnetic"}, "notes_on_the_results": {"notes": ["In 10²¹ V/m², Vzz comes out as −16.9 (asymmetry 0.63) at Ho. That isn't given as a value, since the 4f electrons are frozen as a round shell, which leaves out their own gradient.", "By Löwdin's projections, Cr's d orbitals hold 5.01 electrons, and dxy + dx²−y² − (dxz + dyz)/2 − dz² is +0.05, with z along the axis of Vzz. These counts move charge from anions to cations, so they compare only between sites with like neighbours, and to about 0.03 electron. A positive imbalance makes Vzz more positive, but uneven p orbitals, which aren't counted, often outweigh it.", "At C1 and C2, a coarser mesh of k-points may change the gradient by up to a quarter, or by 0.04 × 10²¹ V/m² where it is small.", "Where the asymmetry is near 1, Vzz's sign and axis say little."]}, "run_times": {"this_property": ["Our DFT code, r²SCAN single point with electric field gradients, 2 runs (14 atoms, spin-polarised): 56 s (486 k-points) and 92 s (1,040 k-points) on 16 vCPUs (AMD EPYC).", "Our DFT code, r²SCAN single point (14 atoms, 486 k-points, spin-polarised): 67 s on 16 vCPUs (AMD EPYC).", "Together these used 57 vCPU-minutes."]}}